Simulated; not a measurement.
{"formula": "NiI2", "space_group": "R-3m", "property": "altermagnetism and spin splitting", "method": {"name": "r²SCAN+U+rVV10 (U = 2.4 eV on Ni)", "program": "dft", "known_error": "Its classing of a given order agreed with a second analysis for all 137 antiferromagnets in our tests, so it is as sure as the calculated order and structure."}, "notes": ["These values belong to the calculated collinear order, which may well not be the real one, and another order would have others.", "The values leave out spin–orbit coupling.", "The remaining notes are on the crystal's structure and ground state.", "In our tests on five chlorides and bromides, the gap in r²SCAN with a U was up to 1.5 eV too narrow.", "With spin–orbit coupling a gap in r²SCAN+U+rVV10 is usually too narrow, so it needn't be nearer the real one than the gap without.", "r²SCAN+U+rVV10 can choose the wrong magnetic order, or give one to a crystal that really has none."], "structure": {"cell": {"a": 3.948, "c": 19.913}, "sites": [["Ni", "3a", 0, 0, 0], ["I", "6c", 0, 0, 0.2555]], "relaxed_in": "r²SCAN+U+rVV10 (U = 2.4 eV on Ni)", "starting_structure": "a calculated one from the Materials Project"}, "values": {"is_altermagnet": false, "largest_spin_moment_within_a_sphere_μB": 1.52}, "measured": ["Measured: ordered moment 1.6 μB (for Ni, 4.2 K, neutron diffraction).", "Measured: ordered moment 1.6 μB (for Ni, at 4.2 K)."], "ground_state": {"method": "r²SCAN+U+rVV10", "program": "dft", "energy_above_hull_meV_per_atom": 0, "magnetic_order": "antiferromagnetic"}, "notes_on_the_results": {"notes": ["In the calculated order, spins are parallel out to 6.84 Å, and opposed in all of the Ni–Ni pairs at 7.02 Å and in none at 7.90 Å. The real crystal's pattern can be another.", "It isn't an altermagnet, since a translation takes one spin's atoms to the other's, which makes the two spins' bands the same at every k-point. None of the orders that were searched is one."]}}